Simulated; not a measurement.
{"formula": "BaAuSF", "space_group": "Cmme", "property": "point defect", "of": {"defect": "Sr on Au's site"}, "method": {"name": "HSE06 supercell at one k-point, with the atoms held where r²SCAN left them after a search in PBEsol, and corrected for its size", "program": "VASP 6.6.1, with our DFT code for the band gap and the permittivities, and pydefect 0.10.1 for the correction"}, "notes": ["Charges from +1 to −1 were calculated, in a supercell of 48 atoms whose images lie 9.9 Å apart. There, at one mean-value k-point, away from Γ, VASP relaxed eleven defect structures with PBEsol, and then, with r²SCAN, the best at each charge that the defect held. A relaxation stops, often at its first step in the second functional, once it is predicted to gain under 4 meV more in the first or 8 meV in the second, and that gain is counted. One that runs out of steps may have up to 50 meV left. The size correction (after Kumagai and Oba) uses a static permittivity of 10.0 to 11.9 by axis.", "Only the nearest neighbours are listed, so longer bonds may be left out.", "The remaining notes are on the crystal's structure and ground state.", "In our tests on compounds of Rh, Ir, Pd, Pt or Au with oxygen or a halogen, the gap in r²SCAN was typically 30 to 50% narrower than HSE06's, which may itself be too wide.", "With spin–orbit coupling a gap in r²SCAN is usually too narrow, so it needn't be nearer the real one than the gap without."], "caution": "Some of these results are doubtful; see the notes after them.", "values": {"host_band_gap_eV": 2.36, "stable_charges": [1, 0], "further_charges_may_be_stable": true, "transition_levels": [{"charges": "+1/0", "above_valence_band_eV": null, "below_conduction_band_eV": null}]}, "structure": {"cell": {"a": 6.247, "b": 6.217, "c": 9.185}, "sites": [["Ba", "4g", 0, 0.25, 0.3389], ["Au", "4e", 0.25, 0.25, 0], ["S", "4g", 0, 0.25, 0.8078], ["F", "4b", 0.25, 0, 0.5]], "relaxed_in": "r²SCAN", "starting_structure": "a guess, made by putting other elements into another crystal's structure, and relaxing or resizing it with learned potentials"}, "ground_state": {"method": "r²SCAN", "program": "our DFT code", "energy_above_hull_meV_per_atom": 0, "magnetic_order": "none"}, "notes_on_the_results": {"notes": ["VASP then ran HSE06 on three of the defect's structures and on the perfect cell, with the atoms held. Those are the states that were stable in r²SCAN or might become so, and the hybrid hasn't tested any other charge. The valence-band top is the perfect cell's highest level, moved by r²SCAN's step from its k-point to the true top, and the gap of 2.4 eV is HSE06's by our DFT code. These values leave out spin–orbit coupling, which narrows the ground state's gap by 0.19 eV.", "As the Fermi level rises through the gap, the defect's charge goes from +1 to 0. (+1/0) isn't settled: at a charge of 0, the study in r²SCAN, with self-interaction taken out, traps its electron, and the hybrid binds it less than that study does, and by under 0.6 eV if at all, on a structure from that study. It isn't known whether the defect can turn negative.", "Counting from the valence-band top, the study from r²SCAN's energies, in the same gap, has (+1/0) at 1.70 eV. That study's energy at a charge of 0 isn't plain r²SCAN's, whose self-interaction tends to spread a carrier. The trapped electron's energy is taken from its orbital, as calculated in the same structure without that carrier. Not all of that study's levels are settled.", "At a charge of +1, it has 4 S at 2.77 to 3.14 Å and 3 Au at 2.97 to 3.20 Å, where Au had 2 S at 2.36 Å and 3 Au at 3.12 Å, and lies 0.8 Å off the site.", "With self-interaction taken out, the study in r²SCAN traps an electron 0.65 eV from the conduction-band bottom, at a charge of 0. Methods can differ by half an eV or more on such a carrier, even on one structure.", "These further numbers aren't settled. A state at a charge of 0 isn't counted, since a carrier is bound less than in r²SCAN with its self-interaction taken out. If it is counted, then by HSE06's own states, at +1 and 0, (+1/0) lies 0.12 eV below the conduction-band bottom.", "No starting structure put a second electron into the first one's distortion, so a state with two may lie lower than any here, which would deepen its level or add one."], "on_the_method": {"known_error": "Twenty donors' levels were 0.13 eV from measured ones on average, but the eight deeper than 0.1 eV were 0.3 off and the worst 1.2."}}, "run_times": {"this_property": ["Our DFT code, HSE06 single point with band energies (8 atoms, 75 k-points, bands at 2 k-points): 29 s on 16 vCPUs (AMD EPYC).", "Our DFT code, r²SCAN single point with band energies (8 atoms, 128 k-points, bands at 4 k-points): 15 s on 4 vCPUs (Intel Xeon).", "Our DFT code, r²SCAN DFPT Γ-point phonons, permittivity and Born charges with their ground state (8 atoms, 72 k-points, further k-points of its own for the field's response): 55 s on 16 vCPUs (AMD EPYC).", "pydefect, finite-size charge corrections, 19 runs: 2 to 3 s each on 4 vCPUs, summing to 43 s.", "Its runs, timed or not, include those on the perfect crystal, and the semilocal search for the defect's structures."]}}